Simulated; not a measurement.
{"formula": "Pt2Cu3Zn6", "space_group": "P1", "property": "optical response and colour of a metal", "method": {"name": "r²SCAN", "program": "dft", "known_error": "In our tests on 21 metals, its reflectance near 633 nm missed the measured one by 4 percentage points in the median, but by 19 to 28 in copper, TiN and AuAl₂, and in an earlier test by 38 in VN."}, "notes": ["The spectrum is that of independent particles, without local fields or spin–orbit coupling. The free electrons' damping isn't calculated, but taken as 0.1 eV. The transitions between bands are smeared by 0.1 eV, and their lifetimes, which would smooth peaks and dips, are left out.", "A reflectance is a flat surface's at normal incidence, and the colour is that of its mirror reflection in daylight. They and ε are means over polarisations. The film is free-standing and has that mean ε, and the sunlight is AM1.5G. The sphere is far smaller than the wavelength, and a value for a range is a mean over photon energy.", "r²SCAN puts the filled d bands of Cu too high, so any transitions from them begin too low, in a true metal by some tenths of an eV.", "The lowest plasmon is taken as the first energy at which ε₁ rises through zero with an ε₂ under 2, or under 5 if that zero is sharp. The strongest peak of energy loss can lie far higher. Over 8 eV ε₁ often grazes zero, so the plasmon can be many eV wide, and another zero could have counted. Its energy hasn't been tested against measurement."], "structure": {"cell": {"a": 4.561, "b": 6.02, "c": 5.981, "alpha": 108.01, "beta": 104.77, "gamma": 97.86}, "sites": [["Pt", "1a", 0, 0, 0], ["Pt", "1a", 0.0821, 0.7956, 0.3674], ["Cu", "1a", 0.6256, 0.6987, 0.5514], ["Cu", "1a", 0.7021, 0.523, 0.8999], ["Cu", "1a", 0.8996, 0.1734, 0.6365], ["Zn", "1a", 0.1601, 0.6225, 0.7264], ["Zn", "1a", 0.255, 0.4451, 0.0844], ["Zn", "1a", 0.3556, 0.2558, 0.4614], ["Zn", "1a", 0.4507, 0.0713, 0.8088], ["Zn", "1a", 0.5484, 0.8871, 0.1902], ["Zn", "1a", 0.8014, 0.3492, 0.2723]], "relaxed_in": "r²SCAN", "starting_structure": "a calculated one from the Alexandria database"}, "values": {"unscreened_plasma_energy_of_free_electrons_eV": 6.53, "least_unscreened_plasma_energy_over_polarisations_eV": 5.99, "polarisation_of_plasmon_and_onset": "in the direction in which the crystal conducts best", "lowest_plasmon_eV": 12.57, "interband_onset_eV": null, "reflectance_percent": {"450 nm": 53, "550 nm": 64, "633 nm": 74, "650 nm": 76}, "permittivity_at_633_nm": {"ε1": -14, "ε2": 12}, "interband_ε2": {"0.5 eV": 90, "0.75 eV": 64, "1 eV": 44, "1.25 eV": 29, "1.5 eV": 20, "2 eV": 11, "3 eV": 10, "5 eV": 6.9}, "plasmonic_quality_−ε1/ε2_at_633_nm": 1.2, "colour_CIELAB": {"L*": 84, "a*": 4, "b*": 10, "C*": 11}, "sunlight_absorbed_by_an_opaque_piece_percent": 27, "daylight_through_a_10_nm_film_percent": 33, "width_of_hyperbolic_range_eV": 0.0, "absorption_of_a_small_sphere_in_water_um2_per_um3": {"400 to 700 nm": 21, "700 to 1350 nm": 2.7}, "mean_interband_ε2_from_800_to_2500_nm": 46}, "ground_state": {"method": "r²SCAN", "program": "dft", "energy_above_hull_meV_per_atom": 58, "magnetic_order": "none"}, "notes_on_the_results": {"notes": ["The free electrons' plasma energy is 6.53 eV (7.1 at 15° from a, 6.4 at 36° from b and 6.0 at 31° from c). The plasmon is given for light polarised in the direction in which the crystal conducts best. With the transitions between bands, the lowest plasmon lies at 12.57 eV, where that polarisation's ε₁ rises through zero and ε₂, with the free electrons' part, is 1.8.", "For light polarised in the direction in which the crystal conducts best, the ε₂ of the transitions between bands is already over 1 at 0.3 eV, the lowest energy that is looked at, so no onset is given. A clear window, in which it stays under 1 just above the plasmon, is looked for only where the plasmon lies under 5 eV.", "At 633 nm, depending on the polarisation, the reflectance runs from 70 to 77%, a contrast of 7 points.", "The absorption of a small sphere of it in water has no strong, clear peak between 0.5 and 5 eV, but rises to 75 μm² per μm³ by 5 eV. The sphere's plasmon needs ε₁ near −3.5 and a small ε₂."]}, "run_times": {"this_property": ["r²SCAN single point with independent-particle optics (11 atoms, 420 k-points, 210-point k-mesh for the optics, 142 bands, k·p interpolation between the k-points): 77 s on 16 vCPUs (AMD EPYC)."]}}